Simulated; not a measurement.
{"formula": "Hf2SnN", "space_group": "R3m", "property": "plasma frequency and Fermi velocity", "method": {"name": "r²SCAN", "program": "The DFT code and BoltzTraP2 26.3.1", "known_error": "In our tests on 28 metals, its plasma frequencies missed the measured ones by 13% in the median and were mostly too high, most of all in the magnets Fe and FeSn, at 1.7 and 2.6 times the measured."}, "notes": ["BoltzTraP2 interpolated the bands from 319 irreducible k-points. The sums over the Fermi surface are at 300 K, without spin–orbit coupling. The plasma frequency is Drude's, unscreened. All electrons are taken to have one mean free path λ, which isn't calculated. Correlations that make electrons heavier are left out."], "structure": {"cell": {"a": 3.241, "c": 21.905}, "sites": [["Hf", "3a", 0, 0, 0], ["Hf", "3a", 0, 0, 0.2177], ["Sn", "3a", 0, 0, 0.4413], ["N", "3a", 0, 0, 0.6098]], "relaxed_in": "r²SCAN", "starting_structure": "a calculated one from the Alexandria database"}, "values": {"plasma_frequency_eV": 5.28, "rms_fermi_velocity_1e5_m_per_s": 7.34, "resistivity_times_mean_free_path_1e-16_ohm_m2": 13.3, "lowest_plasma_frequency_eV": 3.18, "highest_plasma_frequency_eV": 6.06, "resistivity_times_mean_free_path_along_best_axis_1e-16_ohm_m2": 10.2, "resistivity_times_mean_free_path_along_worst_axis_1e-16_ohm_m2": 33.3}, "ground_state": {"method": "r²SCAN", "program": "dft", "energy_above_hull_meV_per_atom": 70, "magnetic_order": "none"}, "notes_on_the_results": {"notes": ["The plasma frequency is 6.06 eV in the ab plane and 3.18 along c, with a root mean square of 5.28. On their own k-mesh, these sums have 0.33 states per eV and atom at the Fermi level.", "The resistivity times λ is 10.2 × 10⁻¹⁶ Ω m² in the ab plane and 33.3 along c, with a harmonic mean of 13.3."]}, "run_times": {"this_property": ["r²SCAN single point with band energies, 3 runs (4 atoms, 722 k-points): from 19 s (bands at 320 k-points) to 27 s (bands at 319 k-points) on 4 vCPUs (AMD EPYC), summing to 66 s.", "BoltzTraP2, band interpolation and Boltzmann transport, 2 runs (4 atoms, 4 bands): 8 s (144 irreducible k-points) and 8 s (319 irreducible k-points) on 4 vCPUs (AMD EPYC).", "Together these used 5.5 vCPU-minutes."]}}